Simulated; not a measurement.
{"formula": "Hf2CoIr", "space_group": "P4/mmm", "property": "relaxed structure and formation energy", "method": {"name": "r²SCAN", "program": "dft", "known_error": "On magnetic metals in our tests, it missed measured formation enthalpies by 0.08 eV per atom and volumes by 2% on average. Its competing phases and elements may have used any of our builds. Put on one zero, their energies agreed within 0.13 meV per atom in nine of ten, but about one magnetic run in fifty ended in another state."}, "notes": ["A learned potential took the relaxation's first steps, and DFT finished it. No distortion of lower symmetry was looked for, except any that an order of spins or orbitals brings, so the crystal may be unstable against one.", "The values with spin–orbit coupling rest on a further run, with no atom moved and the spins started along c. All the others leave it out.", "The hull is built from a list of measured and predicted phases of these elements, in the same method. Most of those were relaxed by a learned potential and then loosely by DFT, which in a few left the potential's cell as it was.", "In our tests the cohesive energies of 22 transition metals missed by 0.4 eV per atom on average, and a compound carries its elements' errors in proportion.", "The states at the Fermi level are averaged over about 0.1 eV.", "The formation energy is relative to hcp Hf, ferromagnetic fcc Co (lower in r²SCAN than its usual form) and fcc Ir.", "r²SCAN puts the magnetic metals Cr, Fe and Co too low in energy beside many of their compounds, so one that has been made can seem unstable, most of all where that element is among its competing phases. In our tests, the formation energies of CoSb, Co₂P, Zr₂Co, HfCo₂, FeGe, FeSi and Cr₃Si lay about 0.1 to 0.2 eV per atom above measured ones, but those of Pt's alloys with Cr or Fe (CrPt₃, FePt, FePt₃ and Fe₃Pt) lay about as far below.", "r²SCAN can give a metal moments that are too large, or that the real one lacks, and can choose the wrong order."], "caution": "Some of these results are doubtful; see the notes after them.", "structure": {"cell": {"a": 3.197, "c": 6.536}, "sites": [["Hf", "2g", 0, 0, 0.2417], ["Co", "1c", 0.5, 0.5, 0], ["Ir", "1d", 0.5, 0.5, 0.5]], "relaxed_in": "r²SCAN", "before_relaxation": {"source": "a calculated one from the Alexandria database", "space_group": "P4/mmm", "cell": {"a": 3.257, "c": 6.34}, "sites": [["Hf", "2g", 0, 0, 0.2437], ["Co", "1c", 0.5, 0.5, 0], ["Ir", "1d", 0.5, 0.5, 0.5]]}}, "values": {"formation_energy_eV_per_atom": -0.712, "energy_above_hull_meV_per_atom": 29, "cohesive_energy_eV_per_atom": 6.86, "band_gap_eV": 0.0, "states_at_fermi_level_per_eV_per_atom": 0.48, "unenhanced_sommerfeld_coefficient_mJ_per_K2_per_mol_of_atoms": 1.12, "density_g_per_cm3": 15.11, "volume_Å3_per_atom": 16.7, "magnetic_order": "ferrimagnetic", "kind_of_order_is_decided_in_this_method": true, "net_moment_μB_per_formula_unit": 0.13, "formation_energy_with_spin_orbit_eV_per_atom": -0.719, "band_gap_with_spin_orbit_eV": 0.0, "states_at_fermi_level_with_spin_orbit_per_eV_per_atom": 0.49, "dimensions_of_bonding": 3, "is_polar": false, "nearest_neighbours_Å": {"Hf–Co": 2.76, "Hf–Ir": 2.82}, "neighbours": {"Hf": "4 Co at 2.76 Å, 4 Ir at 2.82 Å and 6 Hf (1 at 3.16, 4 at 3.20 and 1 at 3.38 Å)", "Co": "8 Hf at 2.76 Å, 4 Co at 3.20 Å and 2 Ir at 3.27 Å", "Ir": "8 Hf at 2.82 Å, 4 Ir at 3.20 Å and 2 Co at 3.27 Å"}, "lowest_mixture_of_other_formulas": [{"formula": "HfCo", "space_group": "Pm-3m", "share_of_atoms": 0.5, "formation_energy_eV_per_atom": -0.412, "structure_is_from": "the Materials Project"}, {"formula": "HfIr", "space_group": "Cmcm", "share_of_atoms": 0.5, "formation_energy_eV_per_atom": -1.053, "structure_is_by_analogy": true}], "energy_above_that_mixture_meV_per_atom": 20}, "notes_on_the_results": {"notes": ["The crystal lies 29 meV per atom above another structure of this formula, one from the Materials Project in space group Fm-3m. That structure has a formation energy of −0.741 eV per atom and 16.7 Å³ per atom, and is listed with 4 atoms in its primitive cell. On its own mesh of k-points, that structure's gap is zero in r²SCAN.", "Against the structure on which the magnetic orders were first compared, the lowest one's relaxation strains the crystal by up to 1.9%."]}, "run_times": {"relaxation_and_ground_state": ["The learned potential PET-OMat, first guess at the structure, which DFT may not use (4 atoms): 8 s on 4 vCPUs (Intel Xeon).", "r²SCAN single point, 10 runs: from 7 s (4 atoms, 128 k-points, spin-polarised) to 71 s (8 atoms, 676 k-points, spin-polarised) on 4 vCPUs (AMD EPYC), summing to 3.1 min.", "r²SCAN single point (16 atoms, 128 k-points, spin-polarised, light settings): 18 s on 16 vCPUs (AMD EPYC).", "r²SCAN relaxation (4 atoms, 512 k-points, spin-polarised, 5 steps): 29 s on 4 vCPUs (AMD EPYC).", "r²SCAN relaxation, 3 runs (spin-polarised): from 17 s (8 atoms, 256 k-points, 6 steps) to 32 s (4 atoms, 3,150 k-points, 5 steps) on 16 vCPUs (AMD EPYC), summing to 78 s.", "r²SCAN single point with band energies (8 atoms, 676 k-points, bands at 175 k-points, spin-polarised): 28 s on 16 vCPUs (AMD EPYC).", "r²SCAN single point with density of states (8 atoms, 243 k-points, 1,944-point k-mesh for the density of states, spin-polarised): 14 s on 16 vCPUs (AMD EPYC).", "r²SCAN+SOC single point with density of states (8 atoms, 243 k-points, 1,944-point k-mesh for the density of states): 45 s on 16 vCPUs (AMD EPYC).", "Together these used 64 vCPU-minutes."]}}